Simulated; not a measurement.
{"formula": "HgInF", "space_group": "P4/nmm", "property": "orbital make-up of the electronic states", "method": {"name": "r²SCAN, with Löwdin's projections of the states", "program": "our DFT code", "known_error": "In our tests on 61 crystals, our DFT code and VASP agreed within 0.05 eV on a centre and 1 point on a share nine times in ten, but another choice of orbitals often changes a share by 10 to 60% of itself, and typically moves a centre by 0.1 eV, or by 0.3 for an early metal's d and 0.7 for a metal's p."}, "notes": ["Our DFT code projects the states on free atoms' orbitals, made orthogonal by Löwdin's method, and our own script averages over energy, so counts and shares are approximate.", "A shell's centre is the mean energy of the middle 80% of its filled states, over all its element's atoms, and its marks are the means around their 10% and 90% points. Its count includes its share of the bonds, so a formally empty shell has one too.", "What a shell has below the lowest energy that is counted, as in the 2s bands of N, O and F, is left out, so its count can be short.", "Energies are from the Fermi level, and states are counted down to −12 eV, or −17 for Hg 5d and In 5s. A shell may have gaps between its marks, so its centre is a mean and needn't be a level. Weight in a distant band can pull a mark far out, and the centre too.", "Densities of states are of both spins, and are converged to about 5%, except beside narrow peaks and in dips. Those at the Fermi level are averaged over about 0.1 eV, so beside a steep edge they take in its tail.", "These states are calculated without spin–orbit coupling, which would split Hg 5d and In 5p."], "caution": "Some of these results are doubtful; see the notes after them.", "values": {"filled_shells": {"Hg 5d": {"electrons_per_atom": 10.0, "centre_eV": -7.03, "lower_mark_eV": -7.4, "upper_mark_eV": -6.6}, "In 5s": {"electrons_per_atom": 1.6, "centre_eV": -3.71, "lower_mark_eV": -8.0, "upper_mark_eV": -1.1}, "In 5p": {"electrons_per_atom": 1.1, "centre_eV": -4.75, "lower_mark_eV": -7.3, "upper_mark_eV": -1.5}, "F 2p": {"electrons_per_atom": 5.5, "centre_eV": -6.32, "lower_mark_eV": -7.8, "upper_mark_eV": -4.8}}, "states_at_the_fermi_level_per_eV_per_atom": 0.097, "mean_states_per_eV_per_atom_in_ranges_from_the_fermi_level": {"−1.5 to 0 eV": 0.18, "−0.3 to 0 eV": 0.096, "0 to 0.3 eV": 0.098, "0 to 1.5 eV": 0.22}, "shares_at_the_fermi_level_percent": {"In 5p": 33, "In 5s": 17, "F 2p": 4, "the rest": 46}, "states_at_the_fermi_level_per_eV_per_atom_of_its_element": {"Hg 5d": 0.001, "In 5s": 0.05, "In 5p": 0.095, "F 2p": 0.012}}, "structure": {"origin_choice": 2, "cell": {"a": 3.903, "c": 8.559}, "sites": [["Hg", "2c", 0.25, 0.25, 0.3905], ["In", "2c", 0.25, 0.25, 0.8312], ["F", "2a", 0.75, 0.25, 0]], "relaxed_in": "r²SCAN", "starting_structure": "a calculated one from the Alexandria database"}, "ground_state": {"method": "r²SCAN", "program": "our DFT code", "energy_above_hull_meV_per_atom": 26, "magnetic_order": "none"}, "notes_on_the_results": {"notes": ["Within 1.5 eV of the Fermi level the density of states, per eV and atom and averaged over about 0.1 eV, is highest (0.46) at the lower end of that range. Within 1.5 eV of the Fermi level it is lowest (0.065) at −0.55 eV.", "The rest of the states lies in shells that aren't named, such as most elements' outer s, or in no orbital, as between the atoms. At the Fermi level it is so large that the named shells are a poor description. Most metals' empty p shells aren't projected on, so their neighbours' counts and shares take in part of that weight."]}, "run_times": {"this_property": ["Our DFT code, r²SCAN single point with density of states (6 atoms, 324 k-points, 2,312-point k-mesh for the density of states): 20 s on 4 vCPUs (AMD EPYC)."]}}